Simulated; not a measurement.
{"formula": "RbRhIrSb2", "space_group": "I-4m2", "property": "Mössbauer parameters", "of": {"nucleus": "193Ir"}, "method": {"name": "r²SCAN+rVV10", "program": "dft", "known_error": "These runs use's own PAW data, which differ from the ground state's."}, "notes": ["Spin–orbit coupling is left out, which can move the gradients at and beside Ir and Sb. In our tests it moved some heavy elements' by next to nothing, and Bi's in Bi₂Se₃ by over half."], "structure": {"cell": {"a": 4.163, "c": 14.911}, "sites": [["Rb", "2a", 0, 0, 0], ["Rh", "2c", 0, 0.5, 0.25], ["Ir", "2d", 0, 0.5, 0.75], ["Sb", "4e", 0, 0, 0.3527]], "relaxed_in": "r²SCAN+rVV10", "starting_structure": "a calculated one from the Open Quantum Materials Database"}, "values": {"sites": {"Ir": {"isomer_shift_mm_per_s": -0.65, "quadrupole_splitting_mm_per_s": 1.63, "Vzz_1e21_V_per_m2": 10.6, "asymmetry": 0, "Vzz_axis": "along c"}}}, "ground_state": {"method": "r²SCAN+rVV10", "program": "dft", "energy_above_hull_meV_per_atom": 5, "magnetic_order": "none"}, "notes_on_the_results": {"notes": ["The parameters are for atoms at rest. Velocities are for the γ ray of 73 keV. The splitting has the sign of eQVzz, for the ground level's tabulated quadrupole moment Q of +751 mb (Stone, IAEA, INDC(NDS)-0833, 2021).", "By Löwdin's projections in the DFT code, Ir's d orbitals hold 8.18 electrons, and dxy + dx²−y² − (dxz + dyz)/2 − dz² is −0.14, with z along the axis of Vzz. These counts move charge from anions to cations, so they compare only between sites with like neighbours, and to about 0.03 electron. A positive imbalance makes Vzz more positive, but uneven p orbitals, which aren't counted, often outweigh it.", "The isomer shift is against Ir metal, from the density at the nucleus by a straight line that is fitted to the measured shifts of 7 sites. So few sites make the known error itself unsure, and five of them are complex ions, which we calculated in salts of our own choice."]}, "run_times": {"this_property": ["r²SCAN+rVV10 single point with electric field gradients (5 atoms, 3,087 k-points): 89 s on 4 vCPUs (Intel Xeon).", "r²SCAN+rVV10 single point with electric field gradients on a coarser k-mesh as a check (5 atoms, 1,728 k-points): 49 s on 4 vCPUs (Intel Xeon).", "r²SCAN+rVV10 single point (5 atoms, 800 k-points): 39 s on 4 vCPUs (Intel Xeon).", "Together these used 12 vCPU-minutes."]}}